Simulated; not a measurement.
{"material": "amorphous SiO₂/largely crystalline HfO₂ with an oxide layer of 75% P and 25% Li", "family": "dipole layers between amorphous silica and largely crystalline hafnia", "design": {"dopant": "Li", "codopant": "P", "share": 75}, "added_cations_1e14_per_cm2": {"Li": 1.81, "P": 5.44}, "method": "Learned potentials made this structure. NEP89 quenched the two films, and PET-MAD relaxed them, and then, with every mass set to 25 u, melted the middle of the stack at 5000 K, held it at 3200 K for 4.5 ps, cooled it to 1400 K in 9 ps and then to 100 K, and relaxed it. r²SCAN at 500 eV (PAW, Γ point, dipole correction) then relaxed it for up to 12 steps, towards 0.12 eV/Å. Atoms tagged 0 stayed where the potentials put them, and those tagged 2 moved as one body. The undoped stacks' and crystalline oxides' values were calculated beforehand in the DFT code, with the same PAW files. A threshold shift is the vacuum step of a blank, which is the same stack with a layer of HfO₂, less this stack's. In trials with P alone, no chain of bonds joined the silica to the hafnia in 3 of 16 cells. The shift of such a cell is that of two separate faces with the oxide between them, and not of a bonded gate stack.", "check_against_measurements": "This method missed its check: for six elements, differences between mean shifts were 0.32 V off, where 0.25 was allowed and predicting no change gives 0.44. That supports a large change's direction, and not its size. The other quantities are unchecked. No measured shift was compared for Li. No measured shift was compared for P.", "limits": "There is no silicon channel, gate metal or fixed charge, and the layer was put at the interface by hand. The potentials have no explicit long-range electrostatics. PET-MAD's energies favour large dipoles more than r²SCAN's do, so it probably exaggerates differences between layers. The slab's free faces can set its gap. The melt's height is fixed by an assumed volume for each oxide, which the added thickness mostly repeats.", "note": "This is one small glass. Its step scatters from glass to glass by 0.6 to 1.2 V, depending on the layer, so only the mean of many is a prediction. A state's shares are as the DFT code divides it among the atoms, and another division would give other shares.", "zero_of_the_shifts": "The blank only adds HfO₂ to HfO₂, which should shift nothing, yet its vacuum step lies 0.26 ± 0.05 V from that of the stack with no layer, for an unknown cause. So the zero of these shifts is unsure by about that much, and those from the blank were mostly more negative than the measured ones.", "threshold_shift_of_all_cells_V": {"mean": -0.681, "standard_error": 0.123, "cells": 127, "mean_from_the_stack_with_no_layer": -0.417}, "r2SCAN": {"vacuum_step_hafnia_less_silica_eV": -0.536, "slab_gap_eV": 4.253, "highest_filled_state_shares": {"Si": 0.0, "O": 0.93, "Hf": 0.07, "P": 0.0, "Li": 0.0}, "lowest_empty_state_shares": {"Si": 0.0, "O": 0.39, "Hf": 0.61, "P": 0.0, "Li": 0.0}, "threshold_shift_V": -0.425, "largest_force_left_eV_per_angstrom": 0.479, "dopants": {"Li": {"effective_coordination_number": 2.74, "oxygen_bond_angstrom": 2.017, "share_of_its_oxygens_on_Si": 0.0, "share_of_its_oxygens_on_Hf": 0.5}, "P": {"effective_coordination_number": 3.93, "oxygen_bond_angstrom": 1.537, "share_of_its_oxygens_on_Si": 0.13, "share_of_its_oxygens_on_Hf": 0.7}}, "Si_O_Si_bridges": 46, "oxygens_on_one_Si": 4, "O_O_bonds": 0}, "structure_from_the_learned_potentials": {"cell_angstrom": [10.5, 10.5, 30.0], "elements": "Si O Si O O Si Si O Si O O O O Si O Si O O O O Si O Si O O Si Si Si O O O O Si O O Si O O O Si O O O Si O Si O O O O O O O Si Si O O O O O O O Si Si Si O Si O O Si O O Hf Hf Hf Hf Hf O O O Hf Hf O Hf Hf O O O O O O Hf O O O O O O Hf Hf O Hf O O O O O O Hf O O O Hf O Hf O Hf Hf O O O O O Hf O Hf O O O O O Hf Hf O Hf Hf O O O O O O O O O P O O O O Li O O Li P P O O O O O P O O P O P O", "tags": "111100101001000000000101111000010101001010100010101100110001111111110011222122222111221121121212111112121112121222121121221212121221122121112122111111111111111111111111", "positions_angstrom": [[7.068, 4.756, 9.265], [4.783, 2.525, 12.014], [0.923, 1.009, 11.778], [10.493, 10.212, 12.153], [0.617, 8.298, 5.941], [5.634, 7.336, 8.622], [5.158, 3.993, 11.378], [6.863, 6.361, 9.071], [8.877, 10.208, 11.788], [8.092, 10.269, 8.017], [0.619, 5.64, 6.077], [5.108, 8.068, 9.954], [3.835, 1.949, 5.451], [0.667, 4.243, 6.907], [4.625, 6.351, 7.796], [8.202, 0.136, 6.423], [4.425, 3.103, 7.692], [7.179, 9.641, 5.611], [0.771, 4.534, 8.505], [8.822, 2.155, 8.652], [4.677, 1.736, 8.531], [5.795, 3.932, 9.873], [8.435, 2.931, 7.285], [2.87, 9.424, 9.662], [6.292, 4.691, 12.297], [2.902, 6.134, 11.697], [3.906, 1.267, 11.426], [1.352, 7.004, 6.537], [7.817, 1.752, 6.3], [5.42, 7.312, 5.45], [9.778, 3.491, 6.585], [0.582, 8.647, 10.317], [3.579, 0.453, 6.094], [8.129, 2.967, 12.567], [2.006, 3.444, 6.474], [3.947, 8.865, 10.739], [9.753, 10.49, 5.943], [1.272, 7.04, 8.17], [3.306, 7.713, 11.702], [5.799, 8.831, 6.016], [4.501, 10.224, 11.497], [2.869, 7.014, 5.988], [2.473, 1.197, 12.205], [7.788, 0.97, 9.066], [6.238, 1.427, 8.855], [0.658, 9.84, 6.439], [8.182, 4.574, 10.461], [2.009, 0.063, 5.884], [9.842, 6.518, 9.886], [0.725, 9.852, 8.048], [8.2, 0.571, 10.585], [8.437, 0.475, 13.187], [3.978, 0.544, 7.672], [3.627, 3.347, 6.297], [9.928, 7.752, 10.941], [1.002, 0.799, 10.154], [5.976, 8.555, 7.609], [4.214, 4.76, 5.698], [7.401, 4.099, 7.808], [10.369, 7.176, 12.426], [8.617, 8.663, 11.295], [3.793, 1.736, 9.883], [7.86, 4.44, 12.045], [0.785, 5.97, 9.298], [9.136, 2.004, 13.357], [10.323, 6.26, 14.717], [1.315, 9.83, 9.519], [8.662, 5.492, 13.001], [4.566, 9.791, 5.533], [4.319, 6.324, 6.193], [0.035, 2.164, 12.487], [1.704, 5.914, 10.627], [6.726, 4.381, 23.019], [9.313, 2.628, 24.117], [4.063, 9.63, 24.11], [10.039, 6.337, 16.749], [9.315, 9.628, 24.115], [8.166, 0.882, 24.543], [5.317, 6.129, 22.534], [2.595, 6.13, 22.73], [1.479, 4.381, 23.021], [5.504, 6.055, 20.258], [3.324, 9.446, 19.628], [1.132, 4.13, 18.563], [9.312, 6.127, 24.117], [5.357, 4.384, 24.494], [6.092, 7.978, 20.719], [0.996, 4.169, 20.612], [0.107, 7.883, 24.483], [1.132, 7.832, 20.719], [4.003, 1.309, 20.193], [1.48, 7.882, 23.014], [0.803, 9.687, 18.526], [8.165, 4.381, 24.545], [2.624, 5.159, 17.85], [0.106, 4.376, 24.491], [3.547, 4.4, 15.259], [1.196, 0.818, 20.78], [2.341, 7.735, 19.027], [2.384, 0.78, 19.246], [3.713, 6.671, 19.828], [6.728, 7.876, 23.015], [7.491, 1.254, 16.82], [2.592, 2.633, 22.733], [10.175, 2.546, 18.709], [5.914, 10.444, 18.406], [7.851, 3.97, 17.402], [0.068, 2.623, 22.535], [5.508, 2.668, 20.406], [7.847, 6.127, 22.723], [0.04, 6.079, 18.745], [5.314, 2.639, 22.534], [6.73, 0.881, 23.015], [2.592, 9.632, 22.722], [9.977, 9.714, 20.493], [5.356, 0.882, 24.482], [9.717, 2.739, 20.665], [5.287, 9.811, 20.291], [8.166, 7.874, 24.543], [7.946, 6.254, 16.516], [7.842, 2.633, 22.729], [2.916, 7.885, 24.54], [5.093, 2.015, 17.202], [4.063, 2.632, 24.12], [2.425, 2.523, 18.135], [1.477, 0.881, 23.016], [6.375, 0.815, 21.003], [2.916, 0.879, 24.541], [5.708, 5.08, 16.746], [0.065, 9.632, 22.53], [5.357, 7.881, 24.486], [4.037, 3.867, 17.314], [9.189, 2.514, 16.855], [2.916, 4.384, 24.551], [4.064, 6.132, 24.119], [9.85, 6.252, 20.617], [5.315, 9.627, 22.527], [2.61, 5.665, 13.246], [8.874, 4.513, 20.688], [6.363, 4.389, 21.035], [0.072, 6.126, 22.536], [10.119, 0.57, 16.736], [0.106, 0.876, 24.489], [7.839, 9.628, 22.733], [9.647, 8.606, 16.715], [6.331, 1.319, 17.816], [9.065, 0.884, 20.949], [2.894, 6.772, 15.391], [3.98, 5.056, 11.203], [1.893, 9.09, 15.214], [9.069, 9.37, 14.969], [3.407, 8.421, 17.233], [9.316, 2.424, 14.873], [6.597, 6.581, 14.831], [7.078, 5.282, 17.391], [9.424, 6.731, 13.588], [8.922, 9.949, 18.695], [6.927, 5.949, 18.763], [10.431, 4.338, 16.818], [1.315, 7.379, 17.07], [4.708, 4.121, 19.203], [9.966, 9.821, 17.598], [4.944, 6.228, 14.103], [8.438, 7.772, 14.028], [2.403, 8.072, 16.133], [8.972, 7.98, 20.703], [3.605, 5.717, 14.495], [6.848, 2.206, 18.977]]}, "structure_after_r2SCAN": {"cell_angstrom": [10.5, 10.5, 30.0], "elements": "Si O Si O O Si Si O Si O O O O Si O Si O O O O Si O Si O O Si Si Si O O O O Si O O Si O O O Si O O O Si O Si O O O O O O O Si Si O O O O O O O Si Si Si O Si O O Si O O Hf Hf Hf Hf Hf O O O Hf Hf O Hf Hf O O O O O O Hf O O O O O O Hf Hf O Hf O O O O O O Hf O O O Hf O Hf O Hf Hf O O O O O Hf O Hf O O O O O Hf Hf O Hf Hf O O O O O O O O O P O O O O Li O O Li P P O O O O O P O O P O P O", "tags": "111100101001000000000101111000010101001010100010101100110001111111110011222122222111221121121212111112121112121222121121221212121221122121112122111111111111111111111111", "positions_angstrom": [[7.012, 4.747, 9.254], [4.714, 2.566, 12.019], [0.844, 0.965, 11.829], [10.449, 10.13, 12.169], [0.617, 8.298, 5.941], [5.634, 7.336, 8.622], [5.112, 4.049, 11.433], [6.863, 6.361, 9.071], [8.834, 10.126, 11.765], [8.092, 10.269, 8.017], [0.619, 5.64, 6.077], [5.076, 8.086, 9.932], [3.835, 1.949, 5.451], [0.667, 4.243, 6.907], [4.625, 6.351, 7.796], [8.202, 0.136, 6.423], [4.425, 3.103, 7.692], [7.179, 9.641, 5.611], [0.771, 4.534, 8.505], [8.822, 2.155, 8.652], [4.677, 1.736, 8.531], [5.689, 4.02, 9.892], [8.435, 2.931, 7.285], [2.826, 9.458, 9.673], [6.319, 4.688, 12.311], [2.837, 6.228, 11.741], [3.858, 1.298, 11.422], [1.352, 7.004, 6.537], [7.817, 1.752, 6.3], [5.42, 7.312, 5.45], [9.778, 3.491, 6.585], [0.543, 8.607, 10.309], [3.579, 0.453, 6.094], [8.011, 2.778, 12.404], [2.006, 3.444, 6.474], [3.932, 8.91, 10.722], [9.753, 10.49, 5.943], [1.272, 7.04, 8.17], [3.292, 7.789, 11.705], [5.799, 8.831, 6.016], [4.486, 10.268, 11.476], [2.869, 7.014, 5.988], [2.414, 1.188, 12.19], [7.788, 0.97, 9.066], [6.238, 1.427, 8.855], [0.658, 9.84, 6.439], [8.141, 4.482, 10.395], [2.009, 0.063, 5.884], [9.828, 6.466, 9.884], [0.725, 9.852, 8.048], [8.199, 0.515, 10.56], [8.338, 0.339, 13.15], [3.978, 0.544, 7.672], [3.627, 3.347, 6.297], [9.9, 7.698, 10.944], [0.901, 0.78, 10.194], [5.976, 8.555, 7.609], [4.214, 4.76, 5.698], [7.401, 4.099, 7.808], [10.312, 7.119, 12.435], [8.572, 8.591, 11.263], [3.771, 1.75, 9.87], [7.848, 4.297, 11.975], [0.783, 5.969, 9.294], [8.953, 1.882, 13.347], [10.192, 6.075, 14.719], [1.26, 9.824, 9.542], [8.82, 5.23, 12.863], [4.566, 9.791, 5.533], [4.319, 6.324, 6.193], [-0.061, 2.058, 12.617], [1.726, 5.947, 10.598], [5.941, 4.269, 22.942], [8.528, 2.516, 24.041], [3.278, 9.518, 24.033], [9.483, 6.18, 16.656], [8.53, 9.515, 24.038], [7.381, 0.769, 24.466], [4.532, 6.017, 22.458], [1.81, 6.018, 22.653], [0.694, 4.269, 22.945], [4.824, 5.95, 20.137], [2.58, 9.351, 19.644], [0.478, 3.974, 18.503], [8.527, 6.014, 24.04], [4.572, 4.272, 24.417], [5.378, 7.872, 20.652], [0.287, 4.101, 20.554], [-0.679, 7.771, 24.407], [0.423, 7.725, 20.665], [3.24, 1.231, 20.12], [0.694, 7.769, 22.937], [0.021, 9.517, 18.54], [7.38, 4.269, 24.469], [1.937, 4.985, 17.767], [-0.679, 4.264, 24.414], [2.969, 4.612, 15.28], [0.428, 0.771, 20.697], [1.59, 7.683, 18.968], [1.648, 0.664, 19.175], [3.065, 6.642, 19.6], [5.943, 7.764, 22.938], [6.818, 1.153, 16.779], [1.807, 2.521, 22.657], [9.552, 2.314, 18.616], [5.186, 10.346, 18.329], [7.251, 3.815, 17.4], [-0.717, 2.511, 22.459], [4.757, 2.562, 20.338], [7.062, 6.015, 22.647], [-0.53, 6.026, 18.647], [4.528, 2.527, 22.457], [5.944, 0.769, 22.939], [1.807, 9.519, 22.645], [9.204, 9.529, 20.425], [4.57, 0.77, 24.406], [9.026, 2.53, 20.563], [4.551, 9.694, 20.22], [7.381, 7.762, 24.466], [7.381, 6.054, 16.426], [7.057, 2.52, 22.652], [2.131, 7.772, 24.464], [4.411, 1.905, 17.084], [3.278, 2.52, 24.043], [1.765, 2.388, 18.054], [0.692, 0.768, 22.939], [5.609, 0.71, 20.925], [2.131, 0.767, 24.464], [5.114, 4.895, 16.721], [-0.72, 9.52, 22.453], [4.572, 7.769, 24.41], [3.396, 3.773, 17.241], [8.545, 2.337, 16.81], [2.13, 4.272, 24.474], [3.279, 6.019, 24.043], [9.168, 6.052, 20.504], [4.53, 9.514, 22.45], [2.341, 5.922, 13.26], [8.188, 4.328, 20.506], [5.628, 4.284, 20.954], [-0.713, 6.014, 22.46], [9.425, 0.319, 16.638], [-0.679, 0.764, 24.413], [7.054, 9.516, 22.656], [9.077, 8.353, 16.701], [5.624, 1.215, 17.743], [8.29, 0.727, 20.826], [2.797, 7.147, 15.389], [3.934, 5.114, 11.403], [0.957, 8.847, 15.014], [9.575, 9.187, 14.899], [2.439, 8.853, 17.158], [8.914, 2.337, 14.854], [6.424, 6.682, 14.669], [6.484, 5.128, 17.333], [9.364, 6.53, 13.536], [8.137, 9.742, 18.589], [6.307, 5.851, 18.681], [9.773, 4.181, 16.805], [0.846, 7.153, 16.928], [4.009, 4.046, 19.121], [9.227, 9.615, 17.552], [4.685, 6.183, 14.165], [8.278, 7.478, 13.948], [1.729, 8.101, 16.039], [8.261, 7.782, 20.608], [3.283, 5.893, 14.546], [6.099, 2.11, 18.912]]}, "run_times": ["melt and quench of 2 cells with the learned potential PET-MAD, 64 runs (168 atoms): 2,181 to 4,657 s each on 4 vCPUs (AMD EPYC, Intel Xeon).", "r²SCAN relaxation, 128 runs (168 atoms): 106 to 568 s each on 16 vCPUs (AMD EPYC, Intel Xeon).", "HSE06 single point, 4 runs (168 atoms): 390 to 736 s each on 16 vCPUs (AMD EPYC, Intel Xeon)."]}